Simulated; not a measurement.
{"material": "amorphous Hf₄₈Y₃₃Si₁₉ oxide", "family": "amorphous high-κ oxides", "design": {"base": "Hf", "second": "Y", "second_percent": 33, "third": "Si", "third_percent": 19, "fourth": null, "fourth_percent": 0, "nitrogen": 0}, "nominal_atomic_percent": {"Hf": 16.93, "O": 64.73, "Si": 6.7, "Y": 11.64}, "method": "One cell of this glass, which learned potentials quenched from the melt and DFT then relaxed. One cell's values scatter about the glass's. Springs kept the hot anions from pairing. So fast a quench leaves more disorder than a real glass has, and the composition may really crystallise or unmix. VASP then calculated the cells in r²SCAN+rVV10 at one k-point, without spin. A learned potential proposes how the ions follow a strain or a field, and directions in which it slides are pinned. That can leave one cell's modulus a fifth too high. The moduli are Voigt's averages, an upper bound. Neighbours are counted within 1.32 times the cation's usual distance to its three nearest anions, and their means are over the cations. The mean bond length averages each kind of bond's median. The formation energy is from the elements' crystals and molecules, with no correction. The electrons' responses are plain r²SCAN's. The spectrum is of independent electrons on a finer mesh, with the empty bands raised by HSE06's shift. Tauc's line is fitted where α is 30,000 to 200,000 per cm, and no gap is given where it ends well below the cells' lowest transitions. The index is at 633 nm, from ε∞ in a finite field, with that spectrum's dispersion.", "check_against_measurements": {"summary": "Against measurements on dense films and bulk glasses of oxides and oxynitrides, this method's mean error, and its root-mean-square error in a change, were: density 1% low and 5% (45 cases); Young's modulus 18% low and 21% (29 cases); index 1% high and 3% (34 cases); dielectric constant κ 3% low and 37% (76 cases); Tauc gap 13% low and 23% (31 cases, and 1 with no value). Over amorphous materials of all sorts, they were 1% high and 2% for 50 bond lengths, and 1% high and 13% for 53 coordination numbers. No formation energy or thermal conductivity was compared.", "properties": {"density": {"bar": "met", "least_change_taken_as_resolved": "12%"}, "Young's modulus": {"bar": "missed, with an error in a change of 21% (23% among films), against a bar of 11% and 64% for predicting no change", "least_change_taken_as_resolved": "26%"}, "refractive index": {"bar": "missed, with an error in a change of 4.1% among films, against a bar of 3.5% and 19% for predicting no change", "least_change_taken_as_resolved": "7%"}, "dielectric constant κ": {"bar": "missed, with an error in a change of 37% (45% among films), against a bar of 15% and 90% for predicting no change", "least_change_taken_as_resolved": "57%"}, "Tauc gap": {"bar": "missed, with an error in a change of 23%, against a bar of 9% and 39% for predicting no change", "least_change_taken_as_resolved": "26%"}, "mean bond length": {"bar": "missed, with an error in a change of 2.7% among films, against a bar of 2% and 22% for predicting no change", "least_change_taken_as_resolved": "4%"}, "mean coordination number": {"bar": "missed, with an error in a change of 13% (15% among films), against a bar of 10% and 69% for predicting no change", "least_change_taken_as_resolved": "17%"}}}, "atoms_in_the_cell": {"Hf": 17, "O": 64, "Si": 6, "Y": 12}, "density_g_per_cm3": 6.502, "youngs_modulus_gpa": 101.841, "mean_coordination": 5.686, "mean_bond_length_angstrom": 2.116, "formation_energy_ev_per_atom": -3.628, "bulk_modulus_gpa": 81.28, "shear_modulus_gpa": 39.437, "failures": [], "structure_from_the_learned_potential": {"cubic_cell_side_angstrom": 11.08, "positions_angstrom": {"Hf": [[2.127, 7.524, 9.848], [7.013, 6.759, 3.387], [0.365, 1.943, 9.737], [9.524, 8.064, 8.164], [2.124, 9.105, 4.741], [6.571, 9.639, 0.736], [0.67, 7.292, 1.995], [6.297, 4.54, 8.16], [9.104, 0.538, 2.616], [2.933, 10.422, 10.893], [10.356, 9.556, 0.354], [1.151, 0.33, 2.832], [5.633, 1.66, 9.773], [0.802, 5.891, 4.912], [5.284, 3.833, 4.742], [0.788, 10.043, 8.324], [1.769, 4.697, 0.425]], "O": [[2.221, 2.035, 3.195], [10.577, 1.64, 3.478], [8.806, 7.24, 6.403], [0.55, 7.944, 8.573], [8.461, 0.946, 6.618], [1.238, 9.053, 2.909], [7.87, 2.157, 2.533], [5.798, 2.216, 0.728], [1.241, 8.889, 0.275], [9.896, 9.667, 9.537], [6.296, 2.569, 5.913], [1.49, 2.71, 0.285], [2.077, 10.005, 6.781], [9.561, 6.329, 9.084], [1.102, 0.101, 10.113], [3.764, 7.031, 8.743], [10.269, 9.618, 6.905], [6.438, 10.958, 5.498], [4.616, 9.237, 7.153], [8.133, 5.368, 4.531], [5.471, 5.495, 3.584], [5.851, 8.101, 2.207], [5.28, 2.478, 3.177], [3.358, 3.52, 4.929], [6.424, 0.926, 8.009], [3.876, 8.04, 4.309], [10.05, 3.523, 9.281], [7.92, 4.746, 7.057], [8.795, 4.093, 0.444], [1.525, 5.575, 9.736], [10.52, 6.547, 3.555], [3.668, 10.557, 5.039], [9.124, 10.659, 4.267], [10.308, 5.181, 6.113], [0.18, 5.271, 1.37], [3.842, 1.075, 10.457], [7.273, 8.245, 10.651], [2.021, 6.412, 3.352], [6.776, 0.017, 10.38], [1.334, 2.244, 5.816], [4.681, 9.307, 10.908], [7.36, 3.091, 9.489], [8.108, 6.067, 1.954], [2.835, 0.031, 1.715], [10.054, 7.687, 0.86], [8.537, 10.061, 1.329], [9.357, 1.548, 10.499], [1.442, 3.092, 8.587], [10.799, 0.078, 1.489], [0.94, 10.78, 4.652], [10.865, 0.818, 8.062], [7.73, 9.156, 8.033], [2.615, 9.405, 9.179], [3.455, 4.442, 1.459], [1.556, 7.563, 5.816], [1.977, 5.157, 6.638], [4.808, 3.263, 8.768], [5.047, 5.015, 6.522], [2.42, 6.788, 0.747], [6.473, 6.112, 9.254], [0.794, 4.085, 3.989], [6.197, 0.086, 2.326], [6.946, 8.282, 4.629], [3.778, 0.882, 7.366]], "Si": [[8.816, 3.096, 10.27], [6.346, 1.739, 2.186], [3.673, 10.51, 6.714], [6.831, 1.128, 6.442], [1.838, 2.959, 4.467], [8.746, 5.647, 6.027]], "Y": [[3.895, 6.594, 2.406], [10.587, 0.861, 5.745], [9.611, 4.597, 2.615], [5.662, 8.316, 9.001], [3.551, 2.248, 1.399], [8.467, 0.161, 8.804], [5.378, 9.697, 4.004], [0.195, 4.955, 8.157], [8.22, 9.496, 5.814], [8.307, 6.33, 10.866], [3.076, 2.964, 7.269], [3.531, 6.755, 6.618]]}}, "structure_relaxed_by_dft": {"cubic_cell_side_angstrom": 11.057, "positions_angstrom": {"Hf": [[2.125, 7.501, 9.826], [7.005, 6.74, 3.38], [0.351, 1.923, 9.733], [9.497, 8.044, 8.15], [2.109, 9.095, 4.724], [6.574, 9.614, 0.739], [0.641, 7.259, 2.013], [6.285, 4.531, 8.154], [9.075, 0.547, 2.59], [2.922, 10.384, 10.883], [10.367, 9.556, 0.338], [1.139, 0.343, 2.826], [5.595, 1.647, 9.736], [0.806, 5.886, 4.915], [5.277, 3.852, 4.735], [0.787, 10.015, 8.303], [1.757, 4.684, 0.421]], "O": [[2.222, 2.032, 3.194], [10.545, 1.666, 3.452], [8.781, 7.21, 6.394], [0.546, 7.926, 8.564], [8.446, 0.944, 6.602], [1.219, 9.034, 2.896], [7.876, 2.209, 2.531], [5.8, 2.219, 0.709], [1.265, 8.874, 0.262], [9.872, 9.646, 9.508], [6.293, 2.583, 5.899], [1.473, 2.693, 0.295], [2.065, 9.996, 6.755], [9.554, 6.303, 9.065], [1.079, 0.077, 10.109], [3.764, 7.012, 8.727], [10.254, 9.579, 6.884], [6.421, 10.943, 5.473], [4.593, 9.197, 7.11], [8.087, 5.332, 4.538], [5.447, 5.494, 3.564], [5.856, 8.103, 2.195], [5.273, 2.493, 3.17], [3.354, 3.529, 4.924], [6.402, 0.929, 7.98], [3.865, 8.029, 4.299], [10.023, 3.502, 9.272], [7.926, 4.707, 7.075], [8.773, 4.062, 0.459], [1.518, 5.557, 9.707], [10.49, 6.55, 3.564], [3.655, 10.556, 5.017], [9.117, 10.635, 4.234], [10.288, 5.156, 6.092], [0.165, 5.244, 1.383], [3.816, 1.07, 10.448], [7.281, 8.224, 10.628], [2.022, 6.389, 3.356], [6.725, 11.045, 10.33], [1.326, 2.244, 5.808], [4.664, 9.27, 10.902], [7.338, 3.067, 9.467], [8.117, 6.044, 1.965], [2.834, 0.019, 1.729], [10.046, 7.68, 0.842], [8.537, 10.038, 1.302], [9.324, 1.523, 10.5], [1.437, 3.072, 8.581], [10.775, 0.104, 1.473], [0.922, 10.764, 4.64], [10.838, 0.811, 8.05], [7.708, 9.142, 8.011], [2.618, 9.385, 9.147], [3.446, 4.427, 1.452], [1.539, 7.566, 5.812], [1.979, 5.157, 6.618], [4.786, 3.265, 8.753], [5.062, 5.03, 6.506], [2.387, 6.757, 0.746], [6.474, 6.111, 9.236], [0.789, 4.081, 3.979], [6.245, 0.117, 2.316], [6.935, 8.272, 4.61], [3.778, 0.876, 7.377]], "Si": [[8.786, 3.073, 10.258], [6.352, 1.776, 2.179], [3.662, 10.492, 6.694], [6.815, 1.136, 6.417], [1.84, 2.962, 4.46], [8.722, 5.614, 6.026]], "Y": [[3.887, 6.59, 2.381], [10.562, 0.871, 5.741], [9.588, 4.518, 2.629], [5.663, 8.306, 8.989], [3.55, 2.237, 1.402], [8.433, 0.158, 8.783], [5.367, 9.688, 3.986], [0.188, 4.926, 8.14], [8.214, 9.475, 5.792], [8.322, 6.314, 10.867], [3.066, 2.97, 7.262], [3.544, 6.774, 6.593]]}}, "run_times": ["melt and quench on the learned potential PET-MAD-S 1.6 (with VASP's single points, to correct its pressure), 6 runs (97 to 102 atoms): 5,770 to 8,159 s each on 4 vCPUs (AMD EPYC, Intel Xeon).", "r²SCAN+rVV10 relaxation in VASP, 6 runs (97 to 102 atoms): 329 to 1,253 s each on 16 vCPUs (AMD EPYC, Intel Xeon).", "r²SCAN response to a field in VASP, 4 runs (99 to 102 atoms): 1,297 to 1,896 s each on 16 vCPUs (AMD EPYC).", "r²SCAN+rVV10 force constants in VASP, 4 runs (99 to 102 atoms): 347 to 1,734 s each on 16 vCPUs (AMD EPYC, Intel Xeon).", "r²SCAN+rVV10 elastic constants in VASP, 6 runs (97 to 102 atoms): 795 to 1,240 s each on 16 vCPUs (AMD EPYC, Intel Xeon).", "HSE06 levels in VASP, 4 runs (99 to 102 atoms): 286 to 381 s each on 16 vCPUs (AMD EPYC).", "r²SCAN optical spectrum in VASP, 4 runs (99 to 102 atoms): 429 to 1,627 s each on 16 vCPUs (AMD EPYC, Intel Xeon)."]}